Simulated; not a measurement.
{"formula": "C16H20Cu2MgN2O22", "space_group": "P-1", "property": "electric field gradients and quadrupole couplings", "method": {"name": "r²SCAN+rVV10", "program": "dft", "known_error": "In our tests on 74 crystals, none a known magnet or with a U, 83 quadrupole couplings lay typically 10% from the measured ones, but small ones can be far off, and in four salts with nearly degenerate d orbitals Fe's Mössbauer splittings were mostly 1.6 to 3 times too large."}, "notes": ["The gradients are for atoms at rest. Vzz is the tensor's principal value of largest size. A coupling is the size of eQVzz/h, for the isotope's tabulated quadrupole moment Q (Stone, IAEA, INDC(NDS)-0833, 2021). A site's number counts its element's sites in the structure's order.", "The gradients are those of the magnetic state, whose order, uneven filling of the orbitals or slight distortion can give a site a gradient or an asymmetry that the structure's symmetry forbids. Where it makes a site's atoms differ, the largest is given. An NQR line leaves out the hyperfine field of that order, which would split it.", "Our tests had no ²H, and no ¹⁴N in a molecule. Where water or a CH₃, NH₃ or NH₄ group turns, a measured coupling is an average, and can be far smaller.", "The remaining notes are on the crystal's structure and ground state.", "r²SCAN binds monovalent Cu in oxides too weakly against divalent Cu and the metal, by about 0.1 eV for each Cu atom in our test against measurement. So it makes Cu₂O unstable against CuO and Cu, though the real one is stable.", "Without a U, the gap in r²SCAN+rVV10 of a compound with moments on an open d shell can be several times too narrow.", "r²SCAN+rVV10 can choose the wrong magnetic order, or give one to a crystal that really has none."], "caution": "Some of these results are doubtful; see the notes after them.", "values": {"sites": {"N": {"Vzz_1e21_V_per_m2": -2.28, "asymmetry": 0.23, "isotope": "14N", "quadrupole_coupling_size_MHz": 1.13, "highest_NQR_line_MHz": 0.911}, "H1": {"Vzz_1e21_V_per_m2": 2.8, "asymmetry": 0.02, "isotope": "2H", "quadrupole_coupling_size_MHz": 0.193, "highest_NQR_line_MHz": 0.146}, "H2": {"Vzz_1e21_V_per_m2": 3.92, "asymmetry": 0.12, "isotope": "2H", "quadrupole_coupling_size_MHz": 0.271, "highest_NQR_line_MHz": 0.212}, "H3": {"Vzz_1e21_V_per_m2": 3.53, "asymmetry": 0.13, "isotope": "2H", "quadrupole_coupling_size_MHz": 0.244, "highest_NQR_line_MHz": 0.191}, "H4": {"Vzz_1e21_V_per_m2": 3.39, "asymmetry": 0.13, "isotope": "2H", "quadrupole_coupling_size_MHz": 0.234, "highest_NQR_line_MHz": 0.183}, "H5": {"Vzz_1e21_V_per_m2": 3.52, "asymmetry": 0.12, "isotope": "2H", "quadrupole_coupling_size_MHz": 0.243, "highest_NQR_line_MHz": 0.19}, "H6": {"Vzz_1e21_V_per_m2": 2.75, "asymmetry": 0.01, "isotope": "2H", "quadrupole_coupling_size_MHz": 0.19, "highest_NQR_line_MHz": 0.143}, "H7": {"Vzz_1e21_V_per_m2": 3.73, "asymmetry": 0.13, "isotope": "2H", "quadrupole_coupling_size_MHz": 0.258, "highest_NQR_line_MHz": 0.202}, "H8": {"Vzz_1e21_V_per_m2": 3.07, "asymmetry": 0.13, "isotope": "2H", "quadrupole_coupling_size_MHz": 0.212, "highest_NQR_line_MHz": 0.166}, "H9": {"Vzz_1e21_V_per_m2": 4.0, "asymmetry": 0.09, "isotope": "2H", "quadrupole_coupling_size_MHz": 0.276, "highest_NQR_line_MHz": 0.213}, "H10": {"Vzz_1e21_V_per_m2": 3.31, "asymmetry": 0.14, "isotope": "2H", "quadrupole_coupling_size_MHz": 0.229, "highest_NQR_line_MHz": 0.18}, "Cu": {"Vzz_1e21_V_per_m2": -11.4, "asymmetry": 0.35, "Vzz_axis": "at 86° to its shortest bond (to O)", "isotope": "63Cu", "quadrupole_coupling_size_MHz": 60.7, "highest_NQR_line_MHz": 31.0}, "Mg": {"Vzz_1e21_V_per_m2": 0.58, "asymmetry": 0.6, "isotope": "25Mg", "quadrupole_coupling_size_MHz": 2.78, "highest_NQR_line_MHz": 0.786}, "C1": {"Vzz_1e21_V_per_m2": 4.17, "asymmetry": 0.21}, "C2": {"Vzz_1e21_V_per_m2": 3.45, "asymmetry": 0.41}, "C3": {"Vzz_1e21_V_per_m2": 1.21, "asymmetry": 0.87}, "C4": {"Vzz_1e21_V_per_m2": 4.04, "asymmetry": 0.2}, "C5": {"Vzz_1e21_V_per_m2": 2.66, "asymmetry": 0.95}, "C6": {"Vzz_1e21_V_per_m2": 1.19, "asymmetry": 0.96}, "C7": {"Vzz_1e21_V_per_m2": -3.29, "asymmetry": 0.62}, "C8": {"Vzz_1e21_V_per_m2": 3.5, "asymmetry": 0.32}, "O1": {"Vzz_1e21_V_per_m2": -13.5, "asymmetry": 0.74, "isotope": "17O", "quadrupole_coupling_size_MHz": 8.38, "highest_NQR_line_MHz": 2.31}, "O2": {"Vzz_1e21_V_per_m2": 10.9, "asymmetry": 0.71, "isotope": "17O", "quadrupole_coupling_size_MHz": 6.75, "highest_NQR_line_MHz": 1.87}, "O3": {"Vzz_1e21_V_per_m2": -14.2, "asymmetry": 0.4, "isotope": "17O", "quadrupole_coupling_size_MHz": 8.79, "highest_NQR_line_MHz": 2.56}, "O4": {"Vzz_1e21_V_per_m2": -13.6, "asymmetry": 0.75, "isotope": "17O", "quadrupole_coupling_size_MHz": 8.43, "highest_NQR_line_MHz": 2.32}, "O5": {"Vzz_1e21_V_per_m2": -14.5, "asymmetry": 0.81, "isotope": "17O", "quadrupole_coupling_size_MHz": 8.99, "highest_NQR_line_MHz": 2.45}, "O6": {"Vzz_1e21_V_per_m2": -12.4, "asymmetry": 0.69, "isotope": "17O", "quadrupole_coupling_size_MHz": 7.68, "highest_NQR_line_MHz": 2.14}, "O7": {"Vzz_1e21_V_per_m2": -21.8, "asymmetry": 0.74, "isotope": "17O", "quadrupole_coupling_size_MHz": 13.5, "highest_NQR_line_MHz": 3.73}, "O8": {"Vzz_1e21_V_per_m2": -12.9, "asymmetry": 0.84, "isotope": "17O", "quadrupole_coupling_size_MHz": 7.96, "highest_NQR_line_MHz": 2.16}, "O9": {"Vzz_1e21_V_per_m2": 11.8, "asymmetry": 0.29, "isotope": "17O", "quadrupole_coupling_size_MHz": 7.31, "highest_NQR_line_MHz": 2.16}, "O10": {"Vzz_1e21_V_per_m2": 11.0, "asymmetry": 0.89, "isotope": "17O", "quadrupole_coupling_size_MHz": 6.79, "highest_NQR_line_MHz": 1.83}, "O11": {"Vzz_1e21_V_per_m2": -22.3, "asymmetry": 0.67, "isotope": "17O", "quadrupole_coupling_size_MHz": 13.8, "highest_NQR_line_MHz": 3.87}}}, "structure": {"cell": {"a": 4.988, "b": 9.679, "c": 12.526, "alpha": 75.08, "beta": 76.29, "gamma": 82.07}, "sites": [["N", "2i", 0.2947, 0.5621, 0.3037], ["H", "2i", 0.0021, 0.4719, 0.1902], ["H", "2i", 0.0736, 0.3575, 0.0241], ["H", "2i", 0.1605, 0.0182, 0.1892], ["H", "2i", 0.2252, 0.2347, 0.8815], ["H", "2i", 0.2223, 0.1495, 0.7904], ["H", "2i", 0.2641, 0.3737, 0.5046], ["H", "2i", 0.2536, 0.4683, 0.9296], ["H", "2i", 0.3248, 0.7644, 0.9532], ["H", "2i", 0.3686, 0.7869, 0.0665], ["H", "2i", 0.3513, 0.0992, 0.0803], ["Cu", "2i", 0.454, 0.0124, 0.3844], ["Mg", "1a", 0, 0, 0], ["C", "2i", -0.0065, 0.4039, 0.274], ["C", "2i", 0.0038, 0.8524, 0.3908], ["C", "2i", 0.0184, 0.7661, 0.5076], ["C", "2i", 0.1415, 0.3504, 0.4516], ["C", "2i", 0.14, 0.436, 0.3444], ["C", "2i", 0.1621, 0.7137, 0.6898], ["C", "2i", 0.1781, 0.7982, 0.5773], ["C", "2i", 0.3034, 0.7431, 0.7736], ["O", "2i", 0.1622, 0.0695, 0.1109], ["O", "2i", 0.1842, 0.9405, 0.3337], ["O", "2i", 0.1948, 0.1636, 0.6486], ["O", "2i", 0.2373, 0.1381, 0.8687], ["O", "2i", 0.2178, 0.3676, 0.9559], ["O", "2i", 0.2749, 0.6591, 0.87], ["O", "2i", 0.2618, 0.6434, 0.2135], ["O", "2i", 0.3248, 0.8386, 0.9947], ["O", "2i", 0.3329, 0.9067, 0.5387], ["O", "2i", 0.4472, 0.8497, 0.7512], ["O", "2i", 0.4478, 0.5827, 0.3608]], "relaxed_in": "r²SCAN+rVV10", "starting_structure": "a measured one from the Crystallography Open Database"}, "ground_state": {"method": "r²SCAN+rVV10", "program": "dft", "energy_above_hull_meV_per_atom": 209, "magnetic_order": "antiferromagnetic"}, "notes_on_the_results": {"notes": ["By Löwdin's projections, Cu's d orbitals hold 9.27 electrons, and dxy + dx²−y² − (dxz + dyz)/2 − dz² is −0.60, with z along the axis of Vzz. These counts move charge from anions to cations, so they compare only between sites with like neighbours, and to about 0.03 electron. A positive imbalance makes Vzz more positive, but uneven p orbitals, which aren't counted, often outweigh it.", "Where the asymmetry is near 1, Vzz's sign and axis say little.", "The remaining notes are on the crystal's structure and ground state.", "Its volume ends 6% smaller than in the measured structure from which it began. The calculation leaves out thermal and zero-point expansion."]}, "run_times": {"this_property": ["r²SCAN+rVV10 single point with electric field gradients (63 atoms, 84 k-points, spin-polarised): 3.8 min on 16 vCPUs (AMD EPYC).", "r²SCAN+rVV10 single point (63 atoms, 84 k-points, spin-polarised): 4.8 min on 16 vCPUs (AMD EPYC).", "Together these used 2.3 vCPU-hours."]}}